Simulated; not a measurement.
{"formula": "CrRh5As", "space_group": "P4/mmm", "property": "magnetocrystalline anisotropy and orbital moments", "method": {"name": "r²SCAN with spin–orbit coupling, in the projected form, by second variation, summed by tetrahedra", "program": "dft", "known_error": "On 20 ferromagnetic metals in our tests, given their measured structures and orders, it had the measured easy direction for 16 and the anisotropy constant within a factor of two for 10, but another order can reverse its sign. r²SCAN has no unique form for spins that can tilt. On 60 random magnets with small cells, in the DFT code but with smearing, older PAW data and coarser k-meshes, the spin–orbit part in its multicollinear form, which we trust less, differed from the projected form's by a median of 21%, and had the other sign for 6. In the projected form, second variation came within 10% of self-consistent runs for 56 of the 58 of those that had both."}, "notes": ["In the calculated order, spins are opposed in all of the Cr–Cr pairs at 3.87 Å and in none at 5.47 Å. The real crystal's pattern can be another.", "The anisotropy is for 0 K, and includes the dipolar energy. We haven't tested the orbital moments against measurements.", "The remaining notes are on the crystal's structure and ground state.", "r²SCAN puts the magnetic metals Cr, Fe and Co too low in energy beside many of their compounds, so one that has been made can seem unstable, most of all where that element is among its competing phases.", "r²SCAN can give a metal moments that are too large, or that the real one lacks, and can choose the wrong order."], "values": {"anisotropy_constant_MJ_per_m3": -0.096, "anisotropy_energy_meV_per_magnetic_atom": -0.06, "easy_plane_at_right_angles_to": "c", "direction_is_clear_of_the_k_point_error": false, "orbital_moments_μB": {"spins along c": {"Cr": 0.014}, "spins along a": {"Cr": 0.019}}}, "structure": {"cell": {"a": 3.869, "c": 6.726}, "sites": [["Cr", "1a", 0, 0, 0], ["Rh", "1c", 0.5, 0.5, 0], ["Rh", "4i", 0, 0.5, 0.2721], ["As", "1d", 0.5, 0.5, 0.5]], "relaxed_in": "r²SCAN", "starting_structure": "a calculated one from the Open Quantum Materials Database"}, "ground_state": {"method": "r²SCAN", "program": "dft", "energy_above_hull_meV_per_atom": 94, "magnetic_order": "antiferromagnetic"}, "notes_on_the_results": {"notes": ["Spin–orbit coupling is added to the collinear state by second variation. In r²SCAN the spin moments within atomic spheres are Cr ±2.39 μB.", "The spins come out lying in the plane at right angles to c. Along c they cost 0.060 meV per magnetic atom more, so K = −0.096 MJ/m³, to within about 0.052 from the k-points and how they are summed. K is too near its error, so which direction is easier isn't settled.", "In meV per magnetic atom, the energy along a less that along c is made of −0.0347 from spin–orbit coupling in second variation with smearing, −0.0355 from removing the smearing and +0.0098 from the dipolar fields between the atoms (without a sample's shape). Half the change in each element's spin–orbit energy is Cr −0.0807, Rh +0.0347, As +0.0061. That splits what two elements cause together equally between them, and would add up to the first part if second order were exact. The shares leave out what removing the smearing adds, so they are at best a rough guide to which element causes the anisotropy.", "Orbital moments are means over a site's atoms, projected on orthogonalised (Löwdin) atomic orbitals, in second variation, and positive where parallel to the atom's spin.", "The dipolar part is summed over the spin density of the run without spin–orbit coupling. It leaves out each atom's field on itself, taking an atom to be all the points that lie nearest to it.", "In its projected form, r²SCAN sees the spin density only along the direction that is being tested, so a tilt of the spins away from that direction has no exchange field.", "The finest k-mesh has 1,944 points. The directions' energies are summed on it by tetrahedra, which have no smearing but converge more slowly with the k-mesh. The density, the spin and orbital moments and the elements' shares have a Gaussian smearing of 0.1 eV. The PAW data and the cutoff, of 528 eV, are the defaults of the DFT code."]}, "run_times": {"this_property": ["r²SCAN single point (14 atoms, 243 k-points, spin-polarised): 35 s on 4 vCPUs (Intel Xeon).", "NumPy and SciPy, dipolar sum over the spin density: 12 s on 4 vCPUs (Intel Xeon).", "r²SCAN single point with force-theorem magnetic anisotropy, continued from the converged state (14 atoms, 243 k-points, 1,944-point k-mesh for the non-self-consistent bands, spin-polarised): 4.2 min on 4 vCPUs (Intel Xeon).", "Together these used 20 vCPU-minutes."]}}